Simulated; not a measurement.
{"material": "amorphous SiO₂/largely crystalline HfO₂ with an oxide layer of U, at 10.9×10¹⁴ cations/cm²", "family": "thinner and thicker dipole layers between amorphous silica and largely crystalline hafnia", "design": {"dopant": "U", "codopant": null, "share": 50, "cations": 12}, "added_cations_1e14_per_cm2": {"U": 10.88}, "method": "Learned potentials made this structure. NEP89 quenched the two films, and PET-MAD relaxed them, and then, with every mass set to 25 u, melted the middle of the stack at 5000 K, held it at 3200 K for 4.5 ps, cooled it to 1400 K in 9 ps and then to 100 K, and relaxed it. r²SCAN at 500 eV (PAW, Γ point, dipole correction) then relaxed it for up to 12 steps, towards 0.12 eV/Å. Atoms tagged 0 stayed where the potentials put them, and those tagged 2 moved as one body. The undoped stacks' and crystalline oxides' values were calculated beforehand in the DFT code, with the same PAW files. A threshold shift is the vacuum step of a blank, which is the same stack with a layer of HfO₂, less this stack's. The blank's layer has as many cations as this one. What HSE06 adds to the blank is taken from a blank with eight. No cell was tested for whether bonds still join the silica to the hafnia.", "check_against_measurements": "At this dose the method failed its check. With La, Al and Y, mean shifts from the blank were 0.37 V off, where predicting no shift gives 0.29, though the three came out in the measured order. From the stack with no layer, which wasn't the check's zero, they were 0.20 V off. The measured values were interpolated or scaled from other doses, and the other elements and quantities are unchecked at this one. No measured shift was compared for U.", "limits": "There is no silicon channel, gate metal or fixed charge, and the layer was put at the interface by hand. The potentials have no explicit long-range electrostatics. PET-MAD's energies favour large dipoles more than r²SCAN's do, so it probably exaggerates differences between layers. The slab's free faces can set its gap. The melt's height is fixed by an assumed volume for each oxide, which the added thickness mostly repeats.", "note": "This is one small glass. Its step scatters from glass to glass by 0.6 to 1.2 V, depending on the layer, so only the mean of many is a prediction. A state's shares are as the DFT code divides it among the atoms, and another division would give other shares.", "zero_of_the_shifts": "The blank only adds HfO₂ to HfO₂, which should shift nothing, yet its vacuum step lies 0.41 ± 0.05 V from that of the stack with no layer, for an unknown cause. So the zero of these shifts is unsure by about that much, and those from the blank were mostly more negative than the measured ones. This layer's mean shift is negative from the blank and positive from the stack with no layer, so the calculation doesn't show which way it moves a threshold.", "threshold_shift_of_all_cells_V": {"mean": -0.301, "standard_error": 0.068, "cells": 117, "mean_from_the_stack_with_no_layer": 0.096}, "r2SCAN": {"vacuum_step_hafnia_less_silica_eV": -0.988, "slab_gap_eV": 1.861, "highest_filled_state_shares": {"O": 0.75, "Si": 0.0, "Hf": 0.0, "U": 0.25}, "lowest_empty_state_shares": {"O": 0.09, "Si": 0.0, "Hf": 0.0, "U": 0.91}, "threshold_shift_V": -0.481, "largest_force_left_eV_per_angstrom": 0.666, "dopants": {"U": {"effective_coordination_number": 4.03, "oxygen_bond_angstrom": 1.979, "share_of_its_oxygens_on_Si": 0.1, "share_of_its_oxygens_on_Hf": 0.22}}, "Si_O_Si_bridges": 46, "oxygens_on_one_Si": 4, "O_O_bonds": 0}, "structure_from_the_learned_potentials": {"cell_angstrom": [10.5, 10.5, 33.0], "elements": "O O Si O O O O O O O Si O O O Si Si O O Si Si O O Si Si O O Si O Si Si O Si Si Si Si Si O Si Si O Si O Si O O O O O Si O O O O O O Si O O O O O O O Si O O Si O O O O O O Hf Hf Hf O O O Hf O O O O O Hf O O O Hf Hf Hf O O O Hf O O O O O Hf O O O O O O O Hf O O O O Hf O Hf O O Hf Hf O O O Hf O O O O O Hf O Hf Hf Hf Hf O Hf O O O Hf O Hf O O O O O O O U O O U O O O U O O U O O O O O O U U O O O U O O U O U O O U O O U O U O O O O O", "tags": "101000101101001011110110100000111000111111111010111100001000001000010111221122212111221111121222212112122121221211111212211122222221111211122221111111111111111111111111111111111111111111111111", "positions_angstrom": [[8.348, 8.822, 10.217], [10.096, 2.97, 6.328], [0.904, 9.732, 11.515], [10.276, 7.886, 8.451], [8.275, 9.634, 7.808], [0.673, 5.413, 7.569], [8.526, 4.996, 10.579], [6.567, 9.819, 5.663], [1.073, 6.445, 9.999], [0.525, 0.665, 12.228], [7.968, 6.648, 6.677], [6.068, 6.054, 13.061], [10.433, 0.871, 7.872], [6.603, 4.826, 8.669], [6.228, 7.363, 12.082], [10.237, 1.318, 6.318], [4.739, 3.907, 13.325], [4.183, 1.516, 14.117], [9.532, 1.376, 12.3], [1.875, 5.314, 10.803], [8.426, 7.992, 5.821], [3.461, 2.33, 11.591], [6.08, 4.448, 12.666], [3.906, 7.888, 8.227], [2.877, 6.348, 11.627], [9.047, 0.356, 5.693], [1.273, 0.52, 8.703], [5.052, 3.951, 6.847], [8.095, 9.594, 6.195], [8.754, 8.41, 8.759], [6.042, 4.264, 11.075], [3.406, 7.907, 11.34], [3.168, 2.701, 10.015], [2.573, 0.771, 6.163], [4.541, 2.48, 7.298], [5.128, 10.182, 6.328], [2.31, 8.998, 11.86], [8.084, 3.014, 14.436], [8.617, 9.128, 11.768], [7.482, 8.272, 12.556], [6.975, 5.241, 10.164], [4.795, 8.105, 12.172], [3.596, 2.722, 13.198], [2.853, 4.303, 9.998], [2.319, 3.432, 13.899], [2.347, 10.496, 7.599], [9.174, 2.022, 13.737], [4.578, 6.407, 8.078], [9.698, 3.871, 10.384], [0.577, 4.36, 11.163], [6.527, 6.743, 10.611], [9.372, 2.462, 11.098], [7.896, 7.128, 8.246], [5.435, 1.147, 7.01], [3.135, 2.264, 6.502], [9.962, 4.317, 7.29], [8.437, 0.209, 12.006], [4.354, 2.448, 8.904], [2.32, 7.533, 7.988], [6.473, 6.124, 6.32], [8.878, 5.3, 6.567], [1.109, 0.936, 5.483], [3.884, 8.279, 9.81], [0.96, 6.769, 8.463], [9.624, 3.639, 8.737], [4.681, 8.892, 7.213], [5.628, 5.337, 7.47], [1.894, 1.839, 9.462], [3.78, 10.468, 5.404], [10.186, 8.738, 11.981], [9.992, 6.697, 18.135], [0.92, 9.982, 9.893], [5.965, 5.611, 25.586], [7.22, 2.109, 27.167], [8.856, 3.833, 22.272], [6.234, 2.063, 23.485], [8.688, 5.613, 25.772], [5.966, 2.11, 25.585], [5.928, 0.36, 27.542], [3.67, 7.432, 22.166], [5.926, 7.366, 27.541], [2.133, 0.355, 23.695], [3.945, 4.256, 19.853], [9.368, 9.528, 17.666], [0.673, 3.862, 27.533], [9.804, 7.361, 26.06], [10.238, 9.032, 21.829], [10.093, 7.334, 23.868], [10.099, 3.968, 23.896], [3.611, 0.33, 22.216], [8.9, 0.341, 22.331], [7.222, 9.108, 27.167], [7.374, 0.392, 23.801], [3.44, 2.112, 25.781], [5.968, 9.106, 25.583], [9.802, 3.861, 26.059], [0.674, 0.361, 27.534], [4.82, 7.404, 23.933], [8.69, 9.11, 25.773], [2.583, 2.124, 21.96], [4.976, 6.482, 17.74], [4.552, 7.364, 26.071], [6.321, 6.228, 19.942], [8.369, 7.36, 27.59], [3.114, 3.862, 27.593], [3.382, 6.358, 15.153], [5.926, 3.864, 27.542], [6.531, 10.244, 19.858], [8.367, 3.861, 27.585], [1.965, 9.11, 27.167], [10.272, 5.61, 21.739], [0.672, 7.361, 27.534], [2.149, 3.96, 23.583], [7.698, 2.017, 21.939], [6.264, 5.583, 23.49], [4.814, 0.388, 23.92], [1.125, 2.14, 23.464], [0.716, 5.605, 25.577], [7.345, 7.847, 17.558], [1.966, 5.609, 27.166], [7.221, 5.611, 27.167], [7.989, 1.869, 18.389], [4.986, 9.109, 21.994], [7.352, 3.787, 23.704], [9.803, 0.362, 26.061], [3.438, 9.114, 25.781], [3.113, 0.362, 27.596], [3.438, 5.613, 25.78], [0.712, 2.109, 25.579], [8.369, 0.36, 27.588], [4.554, 0.362, 26.072], [10.136, 0.252, 23.928], [8.773, 7.343, 22.28], [1.049, 9.098, 23.43], [6.271, 9.115, 23.526], [4.554, 3.864, 26.07], [10.164, 4.181, 17.715], [3.624, 3.923, 22.099], [2.138, 7.323, 23.605], [0.715, 9.107, 25.579], [8.686, 2.11, 25.773], [1.967, 2.111, 27.165], [3.112, 7.362, 27.594], [0.998, 5.637, 23.392], [2.252, 8.53, 17.459], [3.662, 0.266, 19.963], [7.04, 4.621, 17.822], [8.544, 9.925, 14.743], [6.484, 3.444, 20.166], [1.183, 7.384, 19.861], [3.712, 0.429, 16.864], [5.839, 7.839, 19.213], [6.794, 2.42, 15.249], [9.064, 3.562, 20.162], [1.138, 5.52, 19.648], [4.867, 5.652, 22.07], [1.193, 3.661, 19.875], [5.315, 2.276, 18.172], [9.901, 8.995, 19.482], [0.411, 1.525, 17.76], [10.217, 2.106, 22.086], [2.961, 9.625, 18.656], [2.192, 5.287, 17.891], [9.099, 7.202, 15.558], [9.105, 0.448, 20.25], [8.945, 4.025, 15.361], [7.769, 5.578, 22.05], [7.752, 9.126, 22.116], [5.057, 1.561, 16.096], [5.211, 6.28, 15.471], [5.051, 9.135, 18.124], [2.389, 5.615, 21.673], [4.803, 3.748, 23.82], [7.806, 8.993, 16.072], [2.455, 9.146, 21.915], [5.937, 8.16, 15.169], [6.56, 1.583, 19.911], [2.777, 2.703, 16.532], [5.347, 4.487, 18.542], [6.961, 5.761, 15.634], [3.914, 7.765, 20.034], [2.171, 4.305, 15.937], [6.4, 0.127, 16.462], [8.566, 7.75, 20.14], [9.919, 2.324, 19.011], [7.342, 7.332, 23.763], [9.284, 5.616, 16.651], [0.857, 5.522, 15.476], [7.444, 3.832, 13.195], [4.622, 4.325, 16.312], [0.994, 10.127, 19.431], [5.099, 1.881, 21.764]]}, "structure_after_r2SCAN": {"cell_angstrom": [10.5, 10.5, 33.0], "elements": "O O Si O O O O O O O Si O O O Si Si O O Si Si O O Si Si O O Si O Si Si O Si Si Si Si Si O Si Si O Si O Si O O O O O Si O O O O O O Si O O O O O O O Si O O Si O O O O O O Hf Hf Hf O O O Hf O O O O O Hf O O O Hf Hf Hf O O O Hf O O O O O Hf O O O O O O O Hf O O O O Hf O Hf O O Hf Hf O O O Hf O O O O O Hf O Hf Hf Hf Hf O Hf O O O Hf O Hf O O O O O O O U O O U O O O U O O U O O O O O O U U O O O U O O U O U O O U O O U O U O O O O O", "tags": "101000101101001011110110100000111000111111111010111100001000001000010111221122212111221111121222212112122121221211111212211122222221111211122221111111111111111111111111111111111111111111111111", "positions_angstrom": [[8.33, 8.789, 10.219], [10.096, 2.97, 6.328], [0.958, 9.625, 11.456], [10.276, 7.886, 8.451], [8.275, 9.634, 7.808], [0.673, 5.413, 7.569], [8.542, 4.929, 10.604], [6.567, 9.819, 5.663], [1.1, 6.41, 9.99], [0.614, 0.563, 12.155], [7.968, 6.648, 6.677], [6.194, 5.871, 13.046], [10.433, 0.871, 7.872], [6.603, 4.826, 8.669], [6.279, 7.23, 12.117], [10.237, 1.318, 6.318], [4.883, 3.749, 13.379], [4.302, 1.344, 14.113], [9.636, 1.267, 12.225], [1.882, 5.274, 10.807], [8.426, 7.992, 5.821], [3.566, 2.253, 11.59], [6.208, 4.262, 12.646], [3.906, 7.888, 8.227], [2.896, 6.287, 11.635], [9.047, 0.356, 5.693], [1.273, 0.52, 8.703], [5.052, 3.951, 6.847], [8.095, 9.594, 6.195], [8.754, 8.41, 8.759], [6.119, 4.107, 11.061], [3.465, 7.826, 11.346], [3.195, 2.652, 10.04], [2.573, 0.771, 6.163], [4.541, 2.48, 7.298], [5.128, 10.182, 6.328], [2.364, 8.922, 11.839], [8.235, 2.774, 14.391], [8.659, 9.034, 11.768], [7.542, 8.151, 12.563], [6.995, 5.158, 10.169], [4.843, 7.963, 12.212], [3.715, 2.562, 13.21], [2.861, 4.247, 10.035], [2.423, 3.238, 13.91], [2.347, 10.496, 7.599], [9.383, 1.88, 13.687], [4.578, 6.407, 8.078], [9.72, 3.818, 10.383], [0.579, 4.331, 11.172], [6.531, 6.643, 10.629], [9.432, 2.373, 11.049], [7.896, 7.128, 8.246], [5.435, 1.147, 7.01], [3.135, 2.264, 6.502], [9.962, 4.317, 7.29], [8.505, 0.118, 12.012], [4.354, 2.448, 8.904], [2.32, 7.533, 7.988], [6.473, 6.124, 6.32], [8.878, 5.3, 6.567], [1.109, 0.936, 5.483], [3.927, 8.234, 9.824], [0.96, 6.769, 8.463], [9.624, 3.639, 8.737], [4.681, 8.892, 7.213], [5.628, 5.337, 7.47], [1.901, 1.808, 9.5], [3.78, 10.468, 5.404], [10.233, 8.638, 11.922], [10.206, 6.303, 18.004], [0.956, 9.914, 9.844], [6.419, 5.095, 25.46], [7.674, 1.593, 27.041], [9.289, 3.314, 22.147], [6.675, 1.545, 23.356], [9.142, 5.097, 25.646], [6.419, 1.594, 25.459], [6.382, -0.156, 27.416], [4.078, 6.927, 22.056], [6.38, 6.85, 27.415], [2.591, -0.162, 23.565], [4.392, 3.702, 19.786], [9.483, 9.105, 17.622], [1.127, 3.346, 27.407], [10.258, 6.846, 25.934], [10.643, 8.587, 21.683], [10.529, 6.844, 23.726], [10.536, 3.475, 23.76], [4.063, -0.201, 22.078], [9.331, -0.148, 22.254], [7.676, 8.592, 27.041], [7.832, -0.109, 23.708], [3.894, 1.596, 25.655], [6.422, 8.591, 25.458], [10.256, 3.346, 25.933], [1.128, -0.155, 27.408], [5.255, 6.913, 23.804], [9.144, 8.595, 25.647], [3.081, 1.618, 21.862], [5.31, 5.912, 17.69], [5.006, 6.848, 25.945], [6.644, 5.808, 19.878], [8.823, 6.844, 27.464], [3.568, 3.346, 27.467], [3.525, 5.823, 15.242], [6.38, 3.348, 27.416], [6.903, 9.666, 19.574], [8.821, 3.346, 27.46], [2.418, 8.594, 27.041], [10.684, 5.13, 21.627], [1.126, 6.845, 27.408], [2.576, 3.481, 23.442], [8.163, 1.532, 21.851], [6.703, 5.064, 23.358], [5.264, -0.147, 23.789], [1.592, 1.625, 23.342], [1.17, 5.09, 25.451], [7.642, 7.242, 17.457], [2.42, 5.093, 27.04], [7.675, 5.096, 27.041], [8.416, 1.465, 18.244], [5.421, 8.568, 21.828], [7.794, 3.285, 23.584], [10.257, -0.154, 25.935], [3.891, 8.598, 25.655], [3.567, -0.154, 27.47], [3.892, 5.097, 25.654], [1.166, 1.594, 25.453], [8.823, -0.156, 27.462], [5.008, -0.154, 25.946], [10.602, -0.255, 23.813], [9.182, 6.853, 22.155], [1.481, 8.604, 23.303], [6.688, 8.61, 23.399], [5.008, 3.348, 25.944], [10.654, 3.778, 17.57], [4.017, 3.458, 21.959], [2.578, 6.823, 23.499], [1.168, 8.591, 25.453], [9.14, 1.595, 25.647], [2.42, 1.595, 27.039], [3.566, 6.846, 27.468], [1.423, 5.148, 23.292], [2.458, 8.154, 17.346], [4.029, -0.215, 19.833], [7.578, 4.229, 17.824], [8.68, 9.603, 14.736], [6.974, 2.916, 20.088], [1.449, 6.96, 19.763], [3.889, 0.136, 16.934], [6.157, 7.419, 19.087], [7.041, 2.066, 15.192], [9.596, 3.096, 20.031], [1.468, 5.072, 19.584], [5.269, 5.154, 21.971], [1.688, 3.217, 19.744], [5.766, 1.773, 18.134], [10.22, 8.593, 19.358], [0.501, 1.083, 17.309], [10.683, 1.586, 21.969], [3.266, 9.206, 18.52], [2.502, 5.02, 17.871], [9.172, 6.878, 15.435], [9.369, 0.008, 20.127], [9.135, 3.732, 15.355], [8.199, 5.069, 21.915], [8.174, 8.646, 22.019], [5.242, 1.314, 16.072], [5.351, 5.727, 15.443], [5.321, 8.594, 17.876], [2.785, 5.161, 21.526], [5.243, 3.2, 23.645], [7.89, 8.586, 15.972], [2.867, 8.631, 21.782], [6.109, 7.67, 15.184], [7.069, 1.02, 19.79], [2.857, 2.459, 16.54], [5.847, 4.0, 18.554], [7.097, 5.249, 15.507], [4.239, 7.33, 19.858], [2.078, 3.971, 15.955], [6.424, -0.242, 16.182], [8.935, 7.304, 20.032], [10.374, 1.868, 18.796], [7.773, 6.819, 23.626], [9.326, 5.299, 16.638], [0.894, 5.288, 15.458], [7.566, 3.632, 13.188], [5.068, 3.68, 16.4], [1.248, 9.839, 19.233], [5.634, 1.195, 21.584]]}, "run_times": ["melt and quench of 2 cells with the learned potential PET-MAD, 64 runs (192 atoms): 3,184 to 7,906 s each on 4 vCPUs (AMD EPYC, Intel Xeon).", "r²SCAN relaxation, 128 runs (192 atoms): 1,016 to 10,690 s each on 16 vCPUs (AMD EPYC, Intel Xeon).", "HSE06 single point, 4 runs (192 atoms): 844 to 1,442 s each on 16 vCPUs (AMD EPYC)."]}